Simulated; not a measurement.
{"formula": "KRhP4O12", "space_group": "C2/m", "property": "electric field gradients and quadrupole couplings", "method": {"name": "r²SCAN", "program": "dft", "known_error": "In our tests on 74 crystals, 83 quadrupole couplings of various elements lay typically 10% from the measured ones, and within 25% four times in five, though small ones can be far off."}, "notes": ["The gradients are for atoms at rest. Vzz is the tensor's principal value of largest size. A coupling is the size of eQVzz/h, for the isotope's tabulated quadrupole moment Q (Stone, IAEA, INDC(NDS)-0833, 2021). A site's number counts its element's sites in the structure's order.", "The remaining notes are on the crystal's structure and ground state.", "In our tests on compounds of Rh, Ir, Pd, Pt or Au with oxygen or a halogen, the gap in r²SCAN was typically 30 to 50% narrower than HSE06's, which may itself be too wide."], "caution": "Some of these results are doubtful; see the notes after them.", "structure": {"cell": {"a": 17.049, "b": 12.336, "c": 5.122, "beta": 101.88}, "sites": [["K", "4i", 0.0912, 0, 0.7425], ["Rh", "4e", 0.25, 0.25, 0], ["P", "8j", 0.0774, 0.2219, 0.1622], ["P", "8j", 0.1906, 0.3806, 0.4697], ["O", "4g", 0, 0.2847, 0], ["O", "4i", 0.3391, 0, 0.6182], ["O", "8j", 0.0544, 0.1242, 0.292], ["O", "8j", 0.1106, 0.3155, 0.3756], ["O", "8j", 0.1343, 0.2089, 0.9737], ["O", "8j", 0.2146, 0.3812, 0.7681], ["O", "8j", 0.2452, 0.1533, 0.6759]], "relaxed_in": "r²SCAN", "starting_structure": "a guess, made by putting other elements into another crystal's structure, and relaxing or resizing it with learned potentials"}, "values": {"sites": {"K": {"Vzz_1e21_V_per_m2": 1.54, "asymmetry": 0.96, "Vzz_axis": "along a", "isotope": "39K", "quadrupole_coupling_size_MHz": 2.24, "highest_NQR_line_MHz": 1.28}, "Rh": {"Vzz_1e21_V_per_m2": 3.58, "asymmetry": 0.21}, "P1": {"Vzz_1e21_V_per_m2": -8.14, "asymmetry": 0.5}, "P2": {"Vzz_1e21_V_per_m2": -6.06, "asymmetry": 0.51}, "O1": {"Vzz_1e21_V_per_m2": 12.9, "asymmetry": 0.6, "isotope": "17O", "quadrupole_coupling_size_MHz": 7.98, "highest_NQR_line_MHz": 2.26}, "O2": {"Vzz_1e21_V_per_m2": 14.0, "asymmetry": 0.42, "isotope": "17O", "quadrupole_coupling_size_MHz": 8.69, "highest_NQR_line_MHz": 2.52}, "O3": {"Vzz_1e21_V_per_m2": 7.45, "asymmetry": 0.26, "isotope": "17O", "quadrupole_coupling_size_MHz": 4.61, "highest_NQR_line_MHz": 1.37}, "O4": {"Vzz_1e21_V_per_m2": 14.1, "asymmetry": 0.29, "isotope": "17O", "quadrupole_coupling_size_MHz": 8.71, "highest_NQR_line_MHz": 2.57}, "O5": {"Vzz_1e21_V_per_m2": 11.2, "asymmetry": 0.64, "isotope": "17O", "quadrupole_coupling_size_MHz": 6.96, "highest_NQR_line_MHz": 1.95}, "O6": {"Vzz_1e21_V_per_m2": 10.2, "asymmetry": 0.55, "isotope": "17O", "quadrupole_coupling_size_MHz": 6.34, "highest_NQR_line_MHz": 1.81}, "O7": {"Vzz_1e21_V_per_m2": 10.7, "asymmetry": 0.53, "isotope": "17O", "quadrupole_coupling_size_MHz": 6.62, "highest_NQR_line_MHz": 1.89}}}, "ground_state": {"method": "r²SCAN", "program": "dft", "energy_above_hull_meV_per_atom": 0, "magnetic_order": "none"}, "notes_on_the_results": {"notes": ["Where the asymmetry is near 1, Vzz's sign and axis say little."]}, "run_times": {"this_property": ["r²SCAN single point with electric field gradients (36 atoms, 81 k-points): 19 s on 16 vCPUs (Intel Xeon)."]}}